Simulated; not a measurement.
{"formula": "Hf2RuB2", "space_group": "P4/mbm", "property": "optical response and colour of a metal", "method": {"name": "r²SCAN", "program": "dft", "known_error": "In our tests on 21 metals, its reflectance near 633 nm missed the measured one by 4 percentage points in the median, but by 19 to 28 in copper, TiN and AuAl₂, and in an earlier test by 38 in VN."}, "notes": ["The spectrum is that of independent particles, without local fields or spin–orbit coupling. The free electrons' damping isn't calculated, but taken as 0.1 eV. The transitions between bands are smeared by 0.1 eV, and their lifetimes, which would smooth peaks and dips, are left out.", "A reflectance is a flat surface's at normal incidence, and the colour is that of its mirror reflection in daylight. They and ε are means over polarisations. The film is free-standing and has that mean ε, and the sunlight is AM1.5G. The sphere is far smaller than the wavelength, and a value for a range is a mean over photon energy. The dip is the lowest clear local minimum from 390 to 750 nm, and its place is only rough.", "These are the figures of the magnetic order that is given, and can change much with that order. The plasma energy and colour can be far off if the moments are false.", "The lowest plasmon is taken as the first energy at which ε₁ rises through zero with an ε₂ under 2, or under 5 if that zero is sharp. The strongest peak of energy loss can lie far higher. Over 8 eV ε₁ often grazes zero, so the plasmon can be many eV wide, and another zero could have counted. Its energy hasn't been tested against measurement."], "caution": "The crystal's structure or ground state is in some doubt; see the notes after the results.", "values": {"unscreened_plasma_energy_of_free_electrons_eV": 3.04, "least_unscreened_plasma_energy_over_polarisations_eV": 2.17, "polarisation_of_plasmon_and_onset": "along c", "lowest_plasmon_eV": 20.38, "interband_onset_eV": null, "reflectance_percent": {"450 nm": 49, "550 nm": 54, "633 nm": 55, "650 nm": 55}, "permittivity_at_633_nm": {"ε1": 9.4, "ε2": 20}, "dip_in_reflectance": {"wavelength_nm": 460, "reflectance_percent": 48}, "interband_ε2": {"0.5 eV": 31, "0.75 eV": 27, "1 eV": 22, "1.25 eV": 24, "1.5 eV": 26, "2 eV": 20, "3 eV": 25, "5 eV": 10}, "colour_CIELAB": {"L*": 78, "a*": 0, "b*": 5, "C*": 5}, "sunlight_absorbed_by_an_opaque_piece_percent": 46, "daylight_through_a_10_nm_film_percent": 22, "width_of_hyperbolic_range_eV": 0.0, "absorption_of_a_small_sphere_in_water_um2_per_um3": {"400 to 700 nm": 11, "700 to 1350 nm": 3.1}, "mean_interband_ε2_from_800_to_2500_nm": 26}, "structure": {"cell": {"a": 6.113, "c": 3.409}, "sites": [["Hf", "4g", 0.1803, 0.6803, 0], ["Ru", "2b", 0, 0, 0.5], ["B", "4h", 0.3928, 0.8928, 0.5]], "relaxed_in": "r²SCAN", "starting_structure": "a calculated one from the Alexandria database"}, "ground_state": {"method": "r²SCAN", "program": "dft", "energy_above_hull_meV_per_atom": 83, "magnetic_order": "ferromagnetic", "kind_of_order_is_decided_in_this_method": false}, "notes_on_the_results": {"notes": ["The free electrons' plasma energy is 3.04 eV (2.2 across c and 4.3 along c). The plasmon is given for light polarised along c, where the crystal conducts best. That polarisation's ε₁ first rises through zero at 2.68 eV, but with an ε₂ of 8.9 that is too damped to count as a plasmon. The lowest zero that is sharp, or has little loss, is the plasmon at 20.38 eV.", "Up to 8 eV, the mean ε₂ of the transitions between bands has local peaks of 27 at 1.4 eV and 25 at 3.0 eV. For light polarised along c, the ε₂ of the transitions between bands is already over 1 at 0.3 eV, the lowest energy that is looked at, so no onset is given. A clear window, in which it stays under 1 just above the plasmon, is looked for only where the plasmon lies under 5 eV.", "At 633 nm, by axis, ε is 20 + 19i across c and −11 + 21i along c. Depending on the polarisation, it reflects 49% across c and 67% along c, a contrast of 17 points by the unrounded values.", "The absorption of a small sphere of it in water has no strong, clear peak between 0.5 and 5 eV, but rises to 48 μm² per μm³ by 5 eV. The sphere's plasmon needs ε₁ near −3.5 and a small ε₂.", "From 3.14 eV to 5.55 eV, ε₁ is negative for one polarisation and positive for another, and that is the widest of several such stretches. But to count as hyperbolic it has to be larger in size than ε₂ in both, and no such range is 0.05 eV wide. Within that stretch it comes nearest at 4.36 eV, where ε is −2.6 + 13i across c and 4.2 + 11i along c.", "The remaining notes are on the crystal's structure and ground state.", "The magnetic order is undecided, since the lowest states are too close to rank with confidence. DFT often gives a metal weak moments that the real one lacks, so this one's may not be real."]}, "run_times": {"this_property": ["r²SCAN single point with independent-particle optics (10 atoms, 640 k-points, 160-point k-mesh for the optics, 147 bands, k·p interpolation between the k-points, spin-polarised): 3.3 min on 4 vCPUs (Intel Xeon)."]}}